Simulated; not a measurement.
{"formula": "NaI", "space_group": "Fm-3m", "property": "the formation energy and the cohesive energy", "method": {"name": "the RPA on formation and cohesion, starting from the crystal as relaxed in r²SCAN+rVV10", "program": "VASP 6.6.1", "as_run": ["VASP calculated the energy by the RPA, with exact exchange, on r²SCAN's orbitals, for the structure that r²SCAN+rVV10 relaxed, and moved no atom."], "by_quantity": ["formation energy, cohesive energy: RPA"], "in_general": "Exact exchange plus correlation in the random-phase approximation (RPA), on r²SCAN's orbitals, for the relaxed crystal, its elements and most free atoms, without vibrations. It takes metals and magnets. In our tests it missed 41 measured formation enthalpies by 0.05 eV per atom on average, and r²SCAN by 0.07. Twelve light insulators' cohesive energies were 0.1 to 0.4 eV per atom below the measurements in Goldzak et al. (2022). VASP gives the exchange and correlation energies. In a second check, our DFT code repeats them for the crystal and most elements, but no free atom. Our own scripts combine and extrapolate runs with several cutoffs, k-meshes, boxes and frozen cores.", "caveats": ["The error is judged from the changes with the k-mesh and from tests against a second program. The cohesive energy's error also has an allowance for the free atoms, which is largest, and partly a guess, for an open d shell. Both errors leave out the RPA's own error.", "The RPA's orbitals, r²SCAN's and not PBEsol's, were chosen here partly because they matched measured energies and volumes slightly better, in tests that may have included this crystal.", "In our tests on seven salts of Na, the RPA's formation energies on r²SCAN's orbitals were lower in VASP than in a second program, by 0.02 to 0.04 eV per atom."]}, "notes": ["VASP calculated the energy by the RPA, with exact exchange, on r²SCAN's orbitals, for the structure that r²SCAN+rVV10 relaxed, and moved no atom.", "The error is judged from the changes with the k-mesh and from tests against a second program. The cohesive energy's error also has an allowance for the free atoms, which is largest, and partly a guess, for an open d shell. Both errors leave out the RPA's own error. Between two forms of one formula the elements cancel, which usually leaves an error of 0.01 to 0.025 eV per atom. The calculations went as far as 125 k-points for NaI."], "structure": {"cell": {"a": 6.397}, "sites": [["Na", "4a", 0, 0, 0], ["I", "4b", 0.5, 0.5, 0.5]], "relaxed_in": "r²SCAN+rVV10", "starting_structure": "a measured one from the Crystallography Open Database"}, "values": {"formation_energy_by_the_RPA_in_eV_per_atom": -1.55, "cohesive_energy_by_the_RPA_in_eV_per_atom": 2.64}, "notes_on_the_results": {"notes": ["Formation energy by the RPA: −1.55 ± 0.03 eV per atom, from bcc Na (space group Im-3m) and solid I₂ (space group Cmce), whose energies were found beforehand. Solid Na and I are as r²SCAN+rVV10 relaxed them.", "r²SCAN+rVV10 itself gives a formation energy of −1.472 eV per atom.", "Cohesive energy by the RPA: 2.64 ± 0.05 eV per atom, from free atoms, without zero-point motion. For comparison, it gives 1.00 for bcc Na and 1.18 for solid I₂, in eV per atom.", "r²SCAN+rVV10 itself gives a cohesive energy of 2.77 eV per atom. On the same structure as the RPA, exact exchange alone gives 2.0 eV per atom. All of these leave out spin–orbit coupling, which lowers a free atom of I, whose shell is open. That alone would make a measured cohesive energy lower, by up to about 0.16 eV per atom."], "on_the_method": {"uncertainty_of_the_calculation": {"formation energy": "0.03 eV per atom", "cohesive energy": "0.05 eV per atom"}}}, "run_times": {"this_calculation": ["Choice of k-meshes: 2 s on 4 vCPUs (AMD EPYC).", "VASP, r²SCAN ground state, 4 runs (2 atoms): from 9 s (3×3×3 k-mesh) to 31 s (864 k-points) on 16 vCPUs (AMD EPYC), summing to 60 s.", "VASP, RPA@r²SCAN total energy with its ground state (2 atoms, 3×3×3 k-mesh, 460 eV cutoff, all bands, 307 eV response cutoff): 2.9 min on 16 vCPUs (AMD EPYC).", "VASP, EXX@r²SCAN energy with its ground state, 2 runs (2 atoms, 3×3×3 k-mesh): 15 to 18 s each on 16 vCPUs (AMD EPYC).", "VASP, RPA@r²SCAN total energy at reduced cutoffs with its ground state, 3 runs (2 atoms, 380 eV cutoff, bands to 220 eV, 150 eV response cutoff): from 29 s (3×3×3 k-mesh) to 1.9 min (5×5×5 k-mesh) on 16 vCPUs, summing to 3.6 min.", "Together these used 2.2 vCPU-hours."]}}